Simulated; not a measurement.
{"formula": "TlNi2S3", "space_group": "P-3m1", "property": "band gap", "method": {"name": "HSE06, without phonons or spin–orbit coupling, but for the values that name the coupling", "program": "dft", "known_error": "In our tests on eight compounds of Cr, Fe, Co or Ni without moments, HSE06's gap was always wider than the measured one, by 0.5 to 2.3 eV, about as much as it lay above plain r²SCAN's."}, "notes": ["HSE06's band edges were sought on its k-mesh, at points where the ground state's bands lie at or near their edges, and where its own levels pointed to a narrower gap. So a place that symmetry doesn't fix is usually taken from those bands, and is only rough.", "The change that spin–orbit coupling makes to the gap is from HSE06 made self-consistent with it.", "Coordinates of k are in the reciprocal axes of the conventional cell."], "values": {"band_gap_eV": 0.98, "gap_type": "indirect, but nearly direct", "valence_top_at": "M", "conduction_bottom_at": "near k = (0, 0.43, 0.11)", "least_direct_gap_eV": 1.0, "least_direct_gap_at": "near k = (0, 0.43, 0.11)", "band_gap_with_spin_orbit_eV": 0.95, "least_direct_gap_with_spin_orbit_eV": 0.97}, "structure": {"cell": {"a": 6.661, "c": 6.032}, "sites": [["Tl", "2d", "1/3", "2/3", 0.3764], ["Ni", "1a", 0, 0, 0], ["Ni", "3e", 0.5, 0, 0], ["S", "6i", 0.1707, 0.8293, 0.8152]], "relaxed_in": "r²SCAN", "starting_structure": "a calculated one from the Alexandria database"}, "ground_state": {"method": "r²SCAN", "program": "dft", "energy_above_hull_meV_per_atom": 0, "band_gap_eV": 0.46, "band_gap_with_spin_orbit_eV": 0.43, "magnetic_order": "none"}, "notes_on_the_results": {"notes": ["At their nearest, the two edges' k-points lie 0.14 Å⁻¹ apart.", "The coupling changes the ground state's gap by at most a third, and on average narrows its direct gaps by under a third of the least one, so the bands are taken not to be inverted by it."]}, "run_times": {"this_property": ["HSE06 single point with band energies, 2 runs (12 atoms): 65 s (4×4×4 k-mesh, bands at 8 k-points) and 74 s (80 k-points, bands at 10 k-points) on 16 vCPUs (Intel Xeon).", "HSE06 single point, 2 runs (12 atoms): 12 s (4×4×4 k-mesh) and 45 s (80 k-points) on 16 vCPUs.", "HSE06+SOC single point with band energies (12 atoms, 4×4×4 k-mesh, bands at 1 k-point): 3.5 min on 32 vCPUs (Intel Xeon).", "Together these used 2.8 vCPU-hours."]}}